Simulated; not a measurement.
{"series": "The B step (close-packed, with a triangular microfacet) between (111) terraces, on the (553) faces of fcc crystals", "what_changes": "the crystal", "about": "These values are gathered from the members' own records, and the series may have further members that aren't given here. A pair of members is compared in the methods that have both. The methods disagree on it if two put it in opposite orders, each by more than any stated margin, and it's otherwise too close to tell if one is within that margin. Signs are counted likewise. A percentage is null where the mean size is within the margin. Agreement between methods doesn't show that they're right.", "quantities": [{"quantity": "the step's energy, in meV/Å", "methods_and_checks": [{"for": ["Al"], "about": "Single points in VASP on PBEsol's structures, each stretched to the method's own bulk lattice, at 0 K and with no reconstruction. The slabs are about 24 Å thick, with 0.6 eV of smearing. The k-mesh is about 1.4 times as dense each way as our usual one. The method missed our check against 13 measured step energies: r²SCAN+rVV10 was within 20% on Cu, Ag, Pt and Pb, but far off on TiN(111) and Nb(110). Its dipoles were 28% and 76% under two measured ones."}, {"for": ["Cu", "Ir", "Ni", "Pt", "Rh"], "about": "Single points in VASP on PBEsol's structures, each stretched to the method's own bulk lattice, at 0 K and with no reconstruction. The slabs are about 18 Å thick, with 0.3 eV of smearing. The method missed our check against 13 measured step energies: r²SCAN+rVV10 was within 20% on Cu, Ag, Pt and Pb, but far off on TiN(111) and Nb(110). Its dipoles were 28% and 76% under two measured ones."}, {"for": ["fcc Co"], "about": "Single points in VASP on PBEsol's structures, each stretched to the method's own bulk lattice, at 0 K and with no reconstruction. The slabs are about 18 Å thick, with 0.3 eV of smearing. The method missed our check against 13 measured step energies: r²SCAN+rVV10 was within 20% on Cu, Ag, Pt and Pb, but far off on TiN(111) and Nb(110). Its dipoles were 28% and 76% under two measured ones. For cobalt, r²SCAN+rVV10 may be unreliable. Unlike PBEsol, RPBE and the LDA, it puts the fcc crystal below the hcp one in our runs, and its energies of steps on fcc Co(100) are 53 to 71% above PBEsol's."}], "members": [{"member": "Al", "note": "The thinner slab moves PBEsol's dipole of 0.019 debye by 0.017, so the dipoles are only rough.", "r²SCAN+rVV10": 93.7, "PBEsol": 89.1, "RPBE": 73.0, "LDA": 87.5}, {"member": "Cu", "r²SCAN+rVV10": 124.2, "PBEsol": 119.7, "RPBE": 86.1, "LDA": 130.8}, {"member": "Ir", "r²SCAN+rVV10": 238.3, "PBEsol": 241.8, "RPBE": 189.8, "LDA": 252.0}, {"member": "Ni", "r²SCAN+rVV10": 172.1, "PBEsol": 170.7, "RPBE": 131.9, "LDA": 184.1}, {"member": "Pt", "r²SCAN+rVV10": 108.8, "PBEsol": 118.4, "RPBE": 72.0, "LDA": 128.2}, {"member": "Rh", "note": "In r²SCAN+rVV10, spin lowers the thinner slab by 7 meV for each period of step, so that method's values, which are without spin, aren't of its lowest state. The other methods weren't tried with spin.", "r²SCAN+rVV10": 191.2, "PBEsol": 196.3, "RPBE": 148.8, "LDA": 209.9}, {"member": "fcc Co", "r²SCAN+rVV10": 175.0, "PBEsol": 190.9, "RPBE": 149.2, "LDA": 205.4}], "agreement": {"margin": 3.0, "all methods": {"on_each_member's_sign": {"agree": 7, "disagree": 0}, "on_each_pair's_order": {"agree": 17, "disagree": 0, "too_close_to_tell": 4}}, "PBEsol against r²SCAN+rVV10": {"on_each_member's_sign": {"agree": 7, "disagree": 0}, "on_each_pair's_order": {"agree": 19, "disagree": 0, "too_close_to_tell": 2}, "mean_difference": 3.37, "mean_absolute_difference_as_percent_of_the_mean_size": 4.0, "mean_absolute_difference_in_changes_between_members_as_percent_of_their_mean_size": 14.8}, "RPBE against r²SCAN+rVV10": {"on_each_member's_sign": {"agree": 7, "disagree": 0}, "on_each_pair's_order": {"agree": 18, "disagree": 0, "too_close_to_tell": 3}, "mean_difference": -36.1, "mean_absolute_difference_as_percent_of_the_mean_size": 22.9, "mean_absolute_difference_in_changes_between_members_as_percent_of_their_mean_size": 18.5}, "LDA against r²SCAN+rVV10": {"on_each_member's_sign": {"agree": 7, "disagree": 0}, "on_each_pair's_order": {"agree": 19, "disagree": 0, "too_close_to_tell": 2}, "mean_difference": 13.5, "mean_absolute_difference_as_percent_of_the_mean_size": 9.7, "mean_absolute_difference_in_changes_between_members_as_percent_of_their_mean_size": 21.9}}}, {"quantity": "the step's dipole, in debye for each period", "methods_and_checks": [{"for": ["Al"], "about": "Single points in VASP on PBEsol's structures, each stretched to the method's own bulk lattice, at 0 K and with no reconstruction. The slabs are about 24 Å thick, with 0.6 eV of smearing. The k-mesh is about 1.4 times as dense each way as our usual one. The method missed our check against 13 measured step energies: r²SCAN+rVV10 was within 20% on Cu, Ag, Pt and Pb, but far off on TiN(111) and Nb(110). Its dipoles were 28% and 76% under two measured ones."}, {"for": ["Cu", "Ir", "Ni", "Pt", "Rh"], "about": "Single points in VASP on PBEsol's structures, each stretched to the method's own bulk lattice, at 0 K and with no reconstruction. The slabs are about 18 Å thick, with 0.3 eV of smearing. The method missed our check against 13 measured step energies: r²SCAN+rVV10 was within 20% on Cu, Ag, Pt and Pb, but far off on TiN(111) and Nb(110). Its dipoles were 28% and 76% under two measured ones."}, {"for": ["fcc Co"], "about": "Single points in VASP on PBEsol's structures, each stretched to the method's own bulk lattice, at 0 K and with no reconstruction. The slabs are about 18 Å thick, with 0.3 eV of smearing. The method missed our check against 13 measured step energies: r²SCAN+rVV10 was within 20% on Cu, Ag, Pt and Pb, but far off on TiN(111) and Nb(110). Its dipoles were 28% and 76% under two measured ones. For cobalt, r²SCAN+rVV10 may be unreliable. Unlike PBEsol, RPBE and the LDA, it puts the fcc crystal below the hcp one in our runs, and its energies of steps on fcc Co(100) are 53 to 71% above PBEsol's."}], "members": [{"member": "Al", "note": "The thinner slab moves PBEsol's dipole of 0.019 debye by 0.017, so the dipoles are only rough."}, {"member": "Cu", "r²SCAN+rVV10": 0.151, "PBEsol": 0.141, "RPBE": 0.132, "LDA": 0.136}, {"member": "Ir", "r²SCAN+rVV10": 0.233, "PBEsol": 0.218, "RPBE": 0.211, "LDA": 0.211}, {"member": "Ni", "r²SCAN+rVV10": 0.158, "PBEsol": 0.165, "RPBE": 0.151}, {"member": "Pt", "r²SCAN+rVV10": 0.181, "PBEsol": 0.173, "RPBE": 0.157, "LDA": 0.17}, {"member": "Rh", "note": "In r²SCAN+rVV10, spin lowers the thinner slab by 7 meV for each period of step, so that method's values, which are without spin, aren't of its lowest state. The other methods weren't tried with spin.", "r²SCAN+rVV10": 0.208, "PBEsol": 0.2, "RPBE": 0.187, "LDA": 0.194}, {"member": "fcc Co", "r²SCAN+rVV10": 0.213, "RPBE": 0.198, "LDA": 0.192}]}]}